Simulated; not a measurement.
{"formula": "Ta3Mo2Mn", "space_group": "Cmmm", "property": "orbital make-up of the electronic states", "method": {"name": "r²SCAN, with Löwdin's projections of the states", "program": "our DFT code", "known_error": "In our tests on 61 crystals, our DFT code and VASP agreed within 0.05 eV on a centre and 1 point on a share nine times in ten, but another choice of orbitals often changes a share by 10 to 60% of itself, and typically moves a centre by 0.1 eV, or by 0.3 for an early metal's d and 0.7 for a metal's p."}, "notes": ["Our DFT code projects the states on free atoms' orbitals, made orthogonal by Löwdin's method, and our own script averages over energy, so counts and shares are approximate.", "A shell's centre is the mean energy of the middle 80% of its filled states, over all its element's atoms, and its marks are the means around their 10% and 90% points. Its count includes its share of the bonds, so a formally empty shell has one too.", "Energies are from the Fermi level, and states are counted down to −12 eV, or −17 for Ta 5d and Mo 4d. A shell may have gaps between its marks, so its centre is a mean and needn't be a level. Weight in a distant band can pull a mark far out, and the centre too.", "Densities of states are of both spins, and are converged to about 5%, except beside narrow peaks and in dips. Those at the Fermi level are averaged over about 0.1 eV, so beside a steep edge they take in its tail.", "The rest of the states lies in shells that aren't named, such as most elements' outer s, or in no orbital, as between the atoms. Most metals' empty p shells aren't projected on, so their neighbours' counts and shares take in part of that weight.", "These states are calculated without spin–orbit coupling, which would split Ta 5d."], "values": {"filled_shells": {"Ta 5d": {"electrons_per_atom": 3.9, "centre_eV": -2.3, "lower_mark_eV": -4.2, "upper_mark_eV": -0.7}, "Mo 4d": {"electrons_per_atom": 5.4, "centre_eV": -2.17, "lower_mark_eV": -4.2, "upper_mark_eV": -0.6}, "Mn 3d": {"electrons_per_atom": 5.9, "centre_eV": -1.55, "lower_mark_eV": -3.2, "upper_mark_eV": -0.6}}, "states_at_the_fermi_level_per_eV_per_atom": 0.59, "mean_states_per_eV_per_atom_in_ranges_from_the_fermi_level": {"−1.5 to 0 eV": 1.28, "−0.3 to 0 eV": 0.6, "0 to 0.3 eV": 0.59, "0 to 1.5 eV": 0.54}, "shares_at_the_fermi_level_percent": {"Mo 4d": 38, "Ta 5d": 25, "Mn 3d": 20, "the rest": 17}, "states_at_the_fermi_level_per_eV_per_atom_of_its_element": {"Ta 5d": 0.29, "Mo 4d": 0.68, "Mn 3d": 0.69}}, "structure": {"cell": {"a": 4.474, "b": 13.428, "c": 6.339}, "sites": [["Ta", "4k", 0, 0, 0.2544], ["Ta", "8n", 0, 0.3307, 0.2576], ["Mo", "2b", 0.5, 0, 0], ["Mo", "2c", 0.5, 0, 0.5], ["Mo", "4i", 0, 0.1669, 0], ["Mn", "4j", 0, 0.1679, 0.5]], "relaxed_in": "r²SCAN", "starting_structure": "a calculated one from the Alexandria database"}, "ground_state": {"method": "r²SCAN", "program": "our DFT code", "energy_above_hull_meV_per_atom": 49, "magnetic_order": "none"}, "notes_on_the_results": {"notes": ["Within 1.5 eV of the Fermi level the density of states, per eV and atom and averaged over about 0.1 eV, is highest (1.94) at −1.00 eV. It stays above half of that from −2.43 to −0.48 eV, which reaches beyond those 1.5 eV. Within 1.5 eV of the Fermi level it is lowest (0.28) at +0.85 eV."]}, "run_times": {"this_property": ["Our DFT code, r²SCAN single point with density of states (12 atoms, 486 k-points, 2,816-point k-mesh for the density of states): 62 s on 16 vCPUs (AMD EPYC)."]}}